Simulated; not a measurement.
{"formula": "Sr3InP3", "space_group": "Cmce", "property": "orbital make-up of the electronic states", "method": {"name": "r²SCAN+rVV10, with Löwdin's projections of the states", "program": "our DFT code", "known_error": "In our tests on 61 crystals, our DFT code and VASP agreed within 0.05 eV on a centre and 1 point on a share nine times in ten, but another choice of orbitals often changes a share by 10 to 60% of itself, and typically moves a centre by 0.1 eV, or by 0.3 for an early metal's d and 0.7 for a metal's p."}, "notes": ["Our DFT code projects the states on free atoms' orbitals, made orthogonal by Löwdin's method, and our own script averages over energy, so counts and shares are approximate.", "A shell's centre is the mean energy of the middle 80% of its filled states, over all its element's atoms, and its marks are the means around their 10% and 90% points. Its count includes its share of the bonds, so a formally empty shell has one too.", "Energies are from the valence-band top, and states are counted down to −17 eV. A shell may have gaps between its marks, so its centre is a mean and needn't be a level. Weight in a distant band can pull a mark far out, and the centre too.", "The shares of the highest filled and the lowest empty state are means over any states that are degenerate with them. Those within 0.3 eV can differ, since a flatter band nearby can outweigh that state.", "The rest of the states lies in shells that aren't named, such as most elements' outer s, or in no orbital, as between the atoms. Most metals' empty p shells aren't projected on, so their neighbours' counts and shares take in part of that weight.", "The empty d shell of Sr is projected on for the shares, and not for the counts.", "The d shell of Sr is wide enough to take in part of the neighbours' states, so its weight in the filled states can be too high.", "These states are calculated without spin–orbit coupling, which would split In 5p."], "caution": "The crystal's structure or ground state is in some doubt; see the notes after the results.", "values": {"filled_shells": {"In 5s": {"electrons_per_atom": 1.0, "centre_eV": -6.37, "lower_mark_eV": -10.4, "upper_mark_eV": -4.2}, "In 5p": {"electrons_per_atom": 2.0, "centre_eV": null, "lower_mark_eV": null, "upper_mark_eV": -1.6}, "P 3p": {"electrons_per_atom": 4.6, "centre_eV": -1.37, "lower_mark_eV": -3.4, "upper_mark_eV": -0.4}}, "shares_within_0.3_eV_of_the_valence_band_top_percent": {"P 3p": 85, "Sr 4d": 11, "In 5p": 1, "the rest": 3}, "shares_within_0.3_eV_of_the_conduction_band_bottom_percent": {"Sr 4d": 67, "P 3p": 16, "In 5s": 9, "In 5p": 2, "the rest": 7}, "shares_of_the_highest_filled_state_percent": {"P 3p": 89, "Sr 4d": 7, "the rest": 4}, "shares_of_the_lowest_empty_state_percent": {"Sr 4d": 69, "P 3p": 15, "In 5s": 10, "the rest": 6}}, "structure": {"cell": {"a": 18.961, "b": 6.71, "c": 12.452}, "sites": [["Sr", "8f", 0, 0.1669, 0.1493], ["Sr", "16g", 0.178, 0.1771, 0.8681], ["In", "8d", 0.4111, 0, 0], ["P", "8f", 0, 0.2199, 0.3934], ["P", "16g", 0.1613, 0.2229, 0.6235]], "relaxed_in": "r²SCAN+rVV10", "starting_structure": "a guess, made by putting other elements into another crystal's structure, and relaxing or resizing it with learned potentials"}, "ground_state": {"method": "r²SCAN+rVV10", "program": "our DFT code", "energy_above_hull_meV_per_atom": 48, "magnetic_order": "none"}, "notes_on_the_results": {"notes": ["Part of In 5p lies far down, among the s bands, which pull its lower mark down to −9.2 eV, and can pull its centre too, which comes out at −4.50 eV, so neither is given as a value.", "The remaining notes are on the crystal's structure and ground state.", "The crystal lies 48 meV per atom above another structure of this formula, a measured one (COD 7222864) in space group Pnma.", "At its size, the gap in r²SCAN+rVV10 is typically 20 to 40% too narrow, by our tests, and can be under half the real one."]}, "run_times": {"this_property": ["Our DFT code, r²SCAN+rVV10 single point with density of states, 2 runs (28 atoms, 48 k-points, 405-point k-mesh for the density of states): 1.7 to 1.9 min each on 16 vCPUs (AMD EPYC).", "Of these, the runs added for the analysis of the shells (methods run: r²SCAN+rVV10) used 30 vCPU-minutes.", "Of these, the runs added for the analysis of the band edges (methods run: r²SCAN+rVV10) used 27 vCPU-minutes.", "A calculation may also rest on runs that weren't added for it."]}}